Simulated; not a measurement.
{"formula": "AgAlS2", "space_group": "I-42d", "property": "point defect", "of": {"defect": "Sm on Ag's site"}, "method": {"name": "r²SCAN supercell at one k-point, searched from several starting structures in PBEsol, corrected for its size, and set against HSE06's band edges, with the 4f electrons of Sm held in the core, as many as Sm³⁺ has", "program": "VASP 6.6.1, with our DFT code for the band edges and the permittivity, and pydefect 0.10.1 for the correction", "known_error": "This sort of defect wasn't checked systematically, but donors' levels deeper than 0.1 eV were 0.4 eV from measured ones on average, and anion vacancies' 0.6 eV; any level at which the 4f shell of Sm gains or loses an electron is missing, and so is any charge that needs one; formation energies were 0.5 eV off for Schottky and Frenkel pairs, nearly all in halides, and a like calculation of neutral oxygen vacancies was 0.8 eV off."}, "notes": ["Charges from +2 to −4 were calculated, in a supercell of 48 atoms whose images lie 10.4 Å apart. There, at one mean-value k-point, away from Γ, VASP relaxed 26 defect structures with PBEsol, and then, with r²SCAN, the best at each charge that the defect held. A relaxation stops, often at its first step in the second functional, once it is predicted to gain under 4 meV more in the first or 8 meV in the second, and that gain is counted. One that runs out of steps may have up to 50 meV left. The size correction (after Kumagai and Oba) uses a static permittivity of 7.5 to 7.7 by axis.", "The remaining notes are on the crystal's structure and ground state.", "r²SCAN puts Cu's and Ag's filled d levels too high, so such a compound's gap is typically 0.6 to 1.1 eV too narrow, and can close."], "caution": "Some of these results are doubtful; see the notes after them.", "values": {"host_band_gap_eV": 3.15, "stable_charges": [2, 1, 0], "transition_levels": [{"charges": "+2/+1", "above_valence_band_eV": 2.2, "below_conduction_band_eV": 0.95}, {"charges": "+1/0", "above_valence_band_eV": 2.74, "below_conduction_band_eV": 0.42}], "formation_energy_with_fermi_level_at_valence_band_top_eV": {"+2": -0.95, "+1": 1.25, "0": 3.99, "-1": 7.26, "-2": 10.65}, "formation_energy_with_fermi_level_in_mid_gap_eV": 2.21, "growth_for_these_energies": {"favours_the_defect": "most", "chemical_potentials_from_elements_at_0_K_eV": {"Sm": -4.59, "Ag": 0.0}, "in_equilibrium_with": ["elemental Ag", "solid Al₂S₃ from the Materials Project", "solid Sm₃Al₅S₁₂ from OQMD"]}, "unpaired_electrons_outside_4f_shells": {"+2": 0, "+1": 1, "0": 0}, "capture_of_a_carrier": {"charge_before": 1, "captures": "hole", "zero_phonon_line_eV": 2.2, "relaxation_energy_eV": 0.36, "mean_phonon_energy_meV": 28, "huang_rhys_factor": null, "classical_barrier_to_nonradiative_capture_eV": 2.33, "emission_peak_if_radiative_eV": 1.84, "emission_width_at_300_K_eV": 0.34}}, "structure": {"cell": {"a": 5.732, "c": 10.34}, "sites": [["Ag", "4a", 0, 0, 0], ["Al", "4b", 0, 0, 0.5], ["S", "8d", 0.2953, 0.25, 0.125]], "relaxed_in": "r²SCAN", "starting_structure": "a measured one from the Crystallography Open Database"}, "ground_state": {"method": "r²SCAN", "program": "our DFT code", "energy_above_hull_meV_per_atom": 0, "magnetic_order": "none"}, "notes_on_the_results": {"notes": ["Aligned by the mean electrostatic potential, HSE06's valence-band top lies 0.56 eV below r²SCAN's, and its conduction-band bottom 0.11 eV above r²SCAN's, whose gap is 2.48 eV with the supercell's settings. Unless it is said below, a deep level stays put while those edges move, so its depth changes by that edge's shift.", "No negative state was found to be stable in the gap (though the crossing (0/−1) lies only 0.12 eV inside the conduction band).", "At a charge of +2, it has 4 S at 2.69 Å, where Ag had 4 S at 2.57 Å. At a charge of +1, with one unpaired electron and 75% of the atoms' spin on one Sm, it has 6 S at 2.69 to 3.24 Å, where Ag had 4 S at 2.57 Å, and lies 0.9 Å off the site. At a charge of 0, it has 5 S at 2.65 to 3.09 Å and 1 Al at 3.05 Å, where Ag had 4 S at 2.57 Å, and lies 1.0 Å off the site.", "At a charge of −2 it or the atoms near it can rearrange, but the best such structure that was found misses being stable by 0.35 eV where it comes nearest: it has 4 S at 2.68 to 3.03 Å, 1 Ag at 3.02 Å and 1 Al at 3.27 Å, where Ag had 4 S at 2.57 Å, and lies 0.6 Å off the site, and one Ag atom has moved 1.4 Å towards the defect's site.", "At a charge of +1 the defect can capture a hole from the valence-band top, which frees 2.20 eV. The atoms then move, by 12.6 amu^½ Å in mass-weighted distance, and give 0.36 eV to phonons, so the emission peaks at 1.84 eV. Of that relaxation, 0.06 eV is the correction for the cell's size, mostly for the ions' polarisation beyond it. The motion and its forces are only those within the cell. By the forces that set off that motion, the phonons' mean energy is 28 meV, and so the Huang–Rhys factor is 13. That makes the band 0.24 eV wide at half its height in the cold, and 0.34 eV at 300 K. The two states' parabolas cross 2.3 eV up, which is the classical barrier to capture without light. Any error in HSE06's gap passes into these energies. Stiff modes rule the phonons' mean energy, and far softer ones the atoms' motion, so that Huang–Rhys factor can't be trusted. This isn't the light of a transition within Sm's own d or f shells, which wasn't calculated. In our tests in GaN, this method's emission peaks were 0.15 to 0.9 eV too low.", "At a charge of −3 and −4 at least one starting structure didn't settle, or rearranged the whole cell, and is left out. The 4f electrons of Sm are held in the core, so any band edge, level or trapping that they would bring is left out.", "With the Fermi level at the valence-band top, the formation energy is 14.51 eV at a charge of −3 and 18.52 eV at −4. By these runs those charges are never stable, and in a larger cell the defect may not keep them.", "With the Fermi level less than 0.47 eV above the valence-band top its energy is below zero, so it would form until it had pushed the Fermi level back.", "Only the nearest neighbours are listed, so longer bonds may be left out. HSE06 often makes so wide a gap too narrow, by a few tenths of an eV or, in the widest, by over 2 eV, so levels may lie further from one edge or both than is given, and one just inside the true gap may be missed. The edges' error also passes into the formation energies of charged states, and of those with a shallow or localised carrier."]}, "run_times": {"this_property": ["Our DFT code, r²SCAN single point (8 atoms, 75 k-points): 3 s on 4 vCPUs (AMD EPYC).", "Our DFT code, HSE06 single point with band energies (8 atoms, 75 k-points, bands at 2 k-points): 19 s on 16 vCPUs (AMD EPYC).", "Our DFT code, r²SCAN single point with band energies (8 atoms, 5×5×5 k-mesh, bands at 4 k-points): 4 s on 4 vCPUs (AMD EPYC).", "Our DFT code, r²SCAN DFPT Γ-point phonons, permittivity and Born charges with their ground state (8 atoms, 5×5×5 k-mesh, 5×5×5 k-mesh for the density and further k-points of its own for the field's response): 40 s on 16 vCPUs (Intel Xeon).", "pydefect, finite-size charge corrections, 30 runs: 1 to 2 s each on 4 vCPUs (AMD EPYC), summing to 58 s.", "Its runs, timed or not, include those on the perfect crystal, and any on an element, but not those behind its hull of competing phases."]}}